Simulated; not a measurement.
{"formula": "NaEuAlH6", "space_group": "F-43m", "property": "refractive index and optical absorption", "method": {"name": "r²SCAN by independent particles, moved to HSE06's gap, without excitons, local fields, phonons or spin–orbit coupling", "program": "dft", "known_error": "We have no test on magnets, and in our tests on 54 other crystals with direct gaps over 1.2 eV, it missed the refractive index measured below the gap by 3% on average."}, "notes": ["The onsets share the error of HSE06's gap. In our tests on three rock-salt chalcogenides of divalent europium, HSE06's gap was 1 to 1.5 eV narrower than the measured one, and we have no test on its other compounds.", "The remaining notes are on the crystal's structure and ground state.", "r²SCAN can make the volume of a compound of divalent Eu 5% too small.", "r²SCAN puts europium's filled 4f states too high, so the real gap may be much wider than r²SCAN's.", "r²SCAN can choose the wrong magnetic order, or give one to a crystal that really has none."], "caution": "Some of these results are doubtful; see the notes after them.", "structure": {"cell": {"a": 7.289}, "sites": [["Na", "4a", 0, 0, 0], ["Eu", "4b", 0.5, 0.5, 0.5], ["Al", "4c", 0.25, 0.25, 0.25], ["H", "24g", 0.0125, 0.25, 0.25]], "relaxed_in": "r²SCAN", "starting_structure": "a calculated one, made by putting other elements into a structure from the Materials Project or the Crystallography Open Database and relaxing it with the learned potential PET-OMat"}, "values": {"refractive_index_at_long_wavelengths": 2.02, "electronic_permittivity": 4.09, "refractive_index_at_589_nm": 2.2, "abbe_number": null, "onset_of_direct_absorption_at_1_per_μm_eV": 2.31, "onset_above_band_gap_eV": 0.3, "onset_of_direct_absorption_at_10_per_μm_eV": 2.89, "direct_absorption_at_589_nm_per_μm": 0.035, "efficiency_of_an_ideal_solar_cell_0.5_μm_thick_by_direct_absorption_percent": 14.2}, "ground_state": {"method": "r²SCAN", "program": "dft", "energy_above_hull_meV_per_atom": 10, "magnetic_order": "ferromagnetic"}, "notes_on_the_results": {"notes": ["Every transition is moved up by 1.55 eV, which makes the least direct gap 2.01 eV, as in HSE06. That is also its band gap.", "The transition across r²SCAN's least direct gap, at X, is forbidden or nearly so: its Kane energy 2|p|²/m is under 0.01 eV. The first transition at that point whose mean Kane energy is 1 eV or more lies 1.59 eV higher.", "Direct absorption that is under 1 per μm, but can still matter in a thick piece, begins at the least direct gap of 2.01 eV.", "Up to 9 eV, the mean ε₂, smoothed by 0.1 eV, has peaks of 2.9 at 3.1 eV, 2.8 at 3.8 eV, 0.59 at 5.1 eV and 7.2 at 8.1 eV.", "Light of 589 nm lies above the direct gap, so the index there is the real part of a complex one, which we haven't tested and which can change fast with the wavelength. The index rises by 0.1702 from 656 to 486 nm, for an Abbe number of 7.0, which doesn't count, since the crystal absorbs at or near those wavelengths.", "Sunlight (AM1.5G) offers 14.4 mA/cm² above the band gap of 2.01 eV, of which a film 500 nm thick on a mirror, with no reflection at its front, absorbs 9.1. With only the radiative loss of a perfect absorber with that gap, a film's efficiency would be 14.2%. That is as uncertain as the absorption near the edge.", "The shift exceeds the gap that it corrects, so the strength of the absorption near the edge is uncertain. Where that absorption is strong, the index is uncertain too, even at long wavelengths. In a magnet one shift for all transitions is crude, and those within an ion's own shell, which colour many such crystals, are missing. r²SCAN misplaces the f levels of Eu, so the transitions from or to them are unreliable.", "The remaining notes are on the crystal's structure and ground state.", "The gap depends on the magnetic order: on the k-points of the final runs in r²SCAN, an order with opposed spins at +7.3 meV per Eu has a gap about 0.3 eV wider than the given order's."]}, "run_times": {"this_property": ["HSE06 single point (9 atoms, 4×4×4 k-mesh, spin-polarised): 8 s on 16 vCPUs (AMD EPYC).", "r²SCAN single point with independent-particle optics (9 atoms, 8×8×8 k-mesh, 57 bands, k·p interpolation between the k-points, spin-polarised): 72 s on 4 vCPUs (Intel Xeon).", "r²SCAN single point with independent-particle optics (9 atoms, 8×8×8 k-mesh, 1 k-point for the optics, 23 empty bands, spin-polarised): 46 s on 4 vCPUs (Intel Xeon).", "Together these used 10 vCPU-minutes."]}}